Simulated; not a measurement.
{"material": "amorphous Al₀.₉Mg₀.₁O₀.₈₈N₀.₃₈ on GaN", "family": "amorphous insulators on GaN and silicon carbide", "design": {"channel": "GaN", "host": "Al", "guest": "Mg", "share": 0.1, "nitrogen": 0.3}, "what": "one periodic stack of amorphous Al₀.₉Mg₀.₁O₀.₈₈N₀.₃₈ and GaN(0001), with two interfaces", "formula": "Al55Ga120Mg6H18N145O60", "method": "Quenched from the melt with the learned potential PET-MAD, and partly relaxed in r²SCAN with the channel's inner planes held. The barriers use this stack's line-up, HSE06 edges for the channel, and dielectric-dependent PBE0 edges for the vibrating glass. The channel is two mirrored halves, whose backs are capped with hydrogen and face each other across a gap.", "check_against_measurements": {"summary": "Barriers for holes were compared with 18 photoemission values from three groups, mostly of simple oxides on GaN. A change of insulator within one group's values was 0.63 eV off, against 1.03 eV for predicting no change, but among the metal oxides alone it was hardly better than predicting no change. Barriers for electrons failed the same check (1.6 eV off, no better than no change), and oxynitrides, the interface's own dipole and the other properties are unchecked.", "properties": {"barrier for holes": {"bar": "missed, with an error in a change of 0.63 eV, where 0.5 was allowed and predicting no change gives 1.03", "least_change_taken_as_resolved": "0.65 eV"}}, "failed": {"barrier for electrons": "an error in a change of 1.63 eV, against a bar of 0.50 and 1.60 for predicting no change"}}, "known_limit": "Against 12 measured cases on GaN and SiC, ten of this method's conduction edges were within about 0.8 eV, as often high as low. MgO's was about 3 eV too low, and that of an oxide of Al and Ti 1.5 eV too high. So a change in the barrier for electrons between insulators was no better than predicting none.", "caveats": ["By our own rule, a cell is partly crystallised if its cations' strongest Bragg peak is over half a perfect crystal's. Glassy ones have 0.15 to 0.4 of it, and some lie between.", "The hybrid's gaps of these glasses can miss those of real films by about 2 eV either way. Silica's is 9.9 eV against a measured 8.9 (Afanas'ev and Stesmans, 2000), and MgO's barriers on GaN are 2.3 eV for holes and 0.1 for electrons, against a measured 1.2 and 2.8 (Supardan and colleagues, 2019)."], "against_photoemission": "This very pair wasn't compared. In the check's Al₂O₃ on GaN, the insulator's conduction edge over the channel's valence edge is 0.13 eV above the median of 3 series of measurements (whose values span 0.8 eV), and the barrier for holes is within 0.1 eV of the median of 2 series of measurements (whose values span 0.8 eV). Nitrogen moves the valence edge, and this design may miss by another amount.", "quench_ps": 13.8, "partly_crystallised": false, "strongest_bragg_peak_of_the_cations": 0.235, "barriers_ev": {"electrons": 1.85, "holes": 0.499}, "r2scan_gap_at_one_k_point_ev": 0.943, "largest_force_left_ev_angstrom": 0.042, "structure_from_learned_potential": {"lattice_angstrom": [[9.567, 5.524, 0.0], [-9.567, 5.524, 0.0], [0.0, 0.0, 47.686]], "sites_fractional": [["Ga", 0.0005, 0.5017, 0.5864], ["Ga", 0.1675, 0.8276, 0.5884], ["Ga", 0.9995, 0.9974, 0.5877], ["Ga", 0.173, 0.3384, 0.5897], ["Ga", 0.3347, 0.663, 0.5901], ["Ga", 0.337, 0.1664, 0.586], ["Ga", 0.5013, 0.4979, 0.5894], ["Ga", 0.6663, 0.8358, 0.5881], ["Ga", 0.5029, 0.9982, 0.5895], ["Ga", 0.6693, 0.3324, 0.5892], ["Ga", 0.8342, 0.6658, 0.5888], ["Ga", 0.8355, 0.1676, 0.5882], ["N", 0.1691, 0.6639, 0.5739], ["N", 0.3356, 0.998, 0.5752], ["N", 0.1674, 0.1671, 0.5758], ["N", 0.3382, 0.4998, 0.575], ["N", 0.5005, 0.8328, 0.575], ["N", 0.5017, 0.3338, 0.5742], ["N", 0.6665, 0.6674, 0.5762], ["N", 0.8352, 0.0018, 0.5748], ["N", 0.6687, 0.1647, 0.5751], ["N", 0.8329, 0.5, 0.5743], ["N", 0.0012, 0.8313, 0.5745], ["N", 0.0026, 0.333, 0.5758], ["Ga", 0.1676, 0.6666, 0.5337], ["Ga", 0.3337, 0.9991, 0.534], ["Ga", 0.1666, 0.1671, 0.5342], ["Ga", 0.3343, 0.5004, 0.5343], ["Ga", 0.4996, 0.8331, 0.5343], ["Ga", 0.5007, 0.3342, 0.5337], ["Ga", 0.6664, 0.6665, 0.5345], ["Ga", 0.8335, 0.0003, 0.5338], ["Ga", 0.6665, 0.1663, 0.5342], ["Ga", 0.8329, 0.5, 0.5338], ["Ga", 0.0003, 0.8326, 0.5339], ["Ga", 0.0006, 0.3331, 0.5341], ["N", 0.0, 0.5, 0.5205], ["N", 0.1667, 0.8333, 0.5205], ["N", 0.0, 0.0, 0.5205], ["N", 0.1667, 0.3333, 0.5205], ["N", 0.3333, 0.6667, 0.5205], ["N", 0.3333, 0.1667, 0.5205], ["N", 0.5, 0.5, 0.5205], ["N", 0.6667, 0.8333, 0.5205], ["N", 0.5, 0.0, 0.5205], ["N", 0.6667, 0.3333, 0.5205], ["N", 0.8333, 0.6667, 0.5205], ["N", 0.8333, 0.1667, 0.5205], ["Ga", 0.0, 0.5, 0.4795], ["Ga", 0.1667, 0.8333, 0.4795], ["Ga", 0.0, 0.0, 0.4795], ["Ga", 0.1667, 0.3333, 0.4795], ["Ga", 0.3333, 0.6667, 0.4795], ["Ga", 0.3333, 0.1667, 0.4795], ["Ga", 0.5, 0.5, 0.4795], ["Ga", 0.6667, 0.8333, 0.4795], ["Ga", 0.5, 0.0, 0.4795], ["Ga", 0.6667, 0.3333, 0.4795], ["Ga", 0.8333, 0.6667, 0.4795], ["Ga", 0.8333, 0.1667, 0.4795], ["N", 0.1667, 0.6667, 0.466], ["N", 0.3333, 1.0, 0.466], ["N", 0.1667, 0.1667, 0.466], ["N", 0.3333, 0.5, 0.466], ["N", 0.5, 0.8333, 0.466], ["N", 0.5, 0.3333, 0.466], ["N", 0.6667, 0.6667, 0.466], ["N", 0.8333, 1.0, 0.466], ["N", 0.6667, 0.1667, 0.466], ["N", 0.8333, 0.5, 0.466], ["N", 0.0, 0.8333, 0.466], ["N", 1.0, 0.3333, 0.466], ["Ga", 0.1667, 0.6667, 0.425], ["Ga", 0.3333, 1.0, 0.425], ["Ga", 0.1667, 0.1667, 0.425], ["Ga", 0.3333, 0.5, 0.425], ["Ga", 0.5, 0.8333, 0.425], ["Ga", 0.5, 0.3333, 0.425], ["Ga", 0.6667, 0.6667, 0.425], ["Ga", 0.8333, 1.0, 0.425], ["Ga", 0.6667, 0.1667, 0.425], ["Ga", 0.8333, 0.5, 0.425], ["Ga", 0.0, 0.8333, 0.425], ["Ga", 1.0, 0.3333, 0.425], ["N", 0.0, 0.5, 0.4116], ["N", 0.1667, 0.8333, 0.4116], ["N", 0.0, 0.0, 0.4116], ["N", 0.1667, 0.3333, 0.4116], ["N", 0.3333, 0.6667, 0.4116], ["N", 0.3333, 0.1667, 0.4116], ["N", 0.5, 0.5, 0.4116], ["N", 0.6667, 0.8333, 0.4116], ["N", 0.5, 0.0, 0.4116], ["N", 0.6667, 0.3333, 0.4116], ["N", 0.8333, 0.6667, 0.4116], ["N", 0.8333, 0.1667, 0.4116], ["Ga", 0.0, 0.5, 0.3705], ["Ga", 0.1667, 0.8333, 0.3705], ["Ga", 0.0, 0.0, 0.3705], ["Ga", 0.1667, 0.3333, 0.3705], ["Ga", 0.3333, 0.6667, 0.3705], ["Ga", 0.3333, 0.1667, 0.3705], ["Ga", 0.5, 0.5, 0.3705], ["Ga", 0.6667, 0.8333, 0.3705], ["Ga", 0.5, 0.0, 0.3705], ["Ga", 0.6667, 0.3333, 0.3705], ["Ga", 0.8333, 0.6667, 0.3705], ["Ga", 0.8333, 0.1667, 0.3705], ["N", 0.1667, 0.6667, 0.3571], ["N", 0.3333, 1.0, 0.3571], ["N", 0.1667, 0.1667, 0.3571], ["N", 0.3333, 0.5, 0.3571], ["N", 0.5, 0.8333, 0.3571], ["N", 0.5, 0.3333, 0.3571], ["N", 0.6667, 0.6667, 0.3571], ["N", 0.8333, 1.0, 0.3571], ["N", 0.6667, 0.1667, 0.3571], ["N", 0.8333, 0.5, 0.3571], ["N", 0.0, 0.8333, 0.3571], ["N", 1.0, 0.3333, 0.3571], ["H", 0.3333, 1.0, 0.3357], ["H", 0.1667, 0.1667, 0.3357], ["H", 0.3333, 0.5, 0.3357], ["H", 0.5, 0.8333, 0.3357], ["H", 0.6667, 0.6667, 0.3357], ["H", 0.6667, 0.1667, 0.3357], ["H", 0.8333, 0.5, 0.3357], ["H", 0.0, 0.8333, 0.3357], ["H", 1.0, 0.3333, 0.3357], ["Ga", 0.9996, 0.5023, 0.0071], ["Ga", 0.1661, 0.8378, 0.0026], ["Ga", 0.0068, 0.0054, 0.0007], ["Ga", 0.174, 0.3407, 0.002], ["Ga", 0.3397, 0.6684, 0.0019], ["Ga", 0.3432, 0.1761, 0.0009], ["Ga", 0.5186, 0.506, 0.0022], ["Ga", 0.6657, 0.8375, 0.0027], ["Ga", 0.5046, 0.0076, 0.0005], ["Ga", 0.6701, 0.341, 0.9987], ["Ga", 0.8193, 0.6699, 0.989], ["Ga", 0.8365, 0.1675, 0.9992], ["N", 0.1707, 0.6686, 0.0131], ["N", 0.3366, 0.0049, 0.0141], ["N", 0.1737, 0.1734, 0.0133], ["N", 0.3439, 0.5031, 0.0135], ["N", 0.4996, 0.8385, 0.0145], ["N", 0.505, 0.334, 0.0157], ["N", 0.6756, 0.6791, 0.0141], ["N", 0.8374, 0.0035, 0.0139], ["N", 0.6733, 0.1727, 0.0134], ["N", 0.8366, 0.5108, 0.0109], ["N", 0.9976, 0.8346, 0.0125], ["N", 0.003, 0.3358, 0.0139], ["Ga", 0.1685, 0.6685, 0.0555], ["Ga", 0.3345, 0.0013, 0.0548], ["Ga", 0.1677, 0.1665, 0.0546], ["Ga", 0.3356, 0.5002, 0.0549], ["Ga", 0.5007, 0.8348, 0.0552], ["Ga", 0.5004, 0.3327, 0.0555], ["Ga", 0.6697, 0.6688, 0.0544], ["Ga", 0.8341, 0.0005, 0.0547], ["Ga", 0.6676, 0.1678, 0.0541], ["Ga", 0.8306, 0.5022, 0.0537], ["Ga", 0.9972, 0.8321, 0.0533], ["Ga", 0.9994, 0.3315, 0.0555], ["N", 0.0, 0.5, 0.0679], ["N", 0.1667, 0.8333, 0.0679], ["N", 0.0, 0.0, 0.0679], ["N", 0.1667, 0.3333, 0.0679], ["N", 0.3333, 0.6667, 0.0679], ["N", 0.3333, 0.1667, 0.0679], ["N", 0.5, 0.5, 0.0679], ["N", 0.6667, 0.8333, 0.0679], ["N", 0.5, 0.0, 0.0679], ["N", 0.6667, 0.3333, 0.0679], ["N", 0.8333, 0.6667, 0.0679], ["N", 0.8333, 0.1667, 0.0679], ["Ga", 0.0, 0.5, 0.1089], ["Ga", 0.1667, 0.8333, 0.1089], ["Ga", 0.0, 0.0, 0.1089], ["Ga", 0.1667, 0.3333, 0.1089], ["Ga", 0.3333, 0.6667, 0.1089], ["Ga", 0.3333, 0.1667, 0.1089], ["Ga", 0.5, 0.5, 0.1089], ["Ga", 0.6667, 0.8333, 0.1089], ["Ga", 0.5, 0.0, 0.1089], ["Ga", 0.6667, 0.3333, 0.1089], ["Ga", 0.8333, 0.6667, 0.1089], ["Ga", 0.8333, 0.1667, 0.1089], ["N", 0.1667, 0.6667, 0.1224], ["N", 0.3333, 1.0, 0.1224], ["N", 0.1667, 0.1667, 0.1224], ["N", 0.3333, 0.5, 0.1224], ["N", 0.5, 0.8333, 0.1224], ["N", 0.5, 0.3333, 0.1224], ["N", 0.6667, 0.6667, 0.1224], ["N", 0.8333, 1.0, 0.1224], ["N", 0.6667, 0.1667, 0.1224], ["N", 0.8333, 0.5, 0.1224], ["N", 0.0, 0.8333, 0.1224], ["N", 1.0, 0.3333, 0.1224], ["Ga", 0.1667, 0.6667, 0.1634], ["Ga", 0.3333, 1.0, 0.1634], ["Ga", 0.1667, 0.1667, 0.1634], ["Ga", 0.3333, 0.5, 0.1634], ["Ga", 0.5, 0.8333, 0.1634], ["Ga", 0.5, 0.3333, 0.1634], ["Ga", 0.6667, 0.6667, 0.1634], ["Ga", 0.8333, 1.0, 0.1634], ["Ga", 0.6667, 0.1667, 0.1634], ["Ga", 0.8333, 0.5, 0.1634], ["Ga", 0.0, 0.8333, 0.1634], ["Ga", 1.0, 0.3333, 0.1634], ["N", 0.0, 0.5, 0.1768], ["N", 0.1667, 0.8333, 0.1768], ["N", 0.0, 0.0, 0.1768], ["N", 0.1667, 0.3333, 0.1768], ["N", 0.3333, 0.6667, 0.1768], ["N", 0.3333, 0.1667, 0.1768], ["N", 0.5, 0.5, 0.1768], ["N", 0.6667, 0.8333, 0.1768], ["N", 0.5, 0.0, 0.1768], ["N", 0.6667, 0.3333, 0.1768], ["N", 0.8333, 0.6667, 0.1768], ["N", 0.8333, 0.1667, 0.1768], ["Ga", 0.0, 0.5, 0.2179], ["Ga", 0.1667, 0.8333, 0.2179], ["Ga", 0.0, 0.0, 0.2179], ["Ga", 0.1667, 0.3333, 0.2179], ["Ga", 0.3333, 0.6667, 0.2179], ["Ga", 0.3333, 0.1667, 0.2179], ["Ga", 0.5, 0.5, 0.2179], ["Ga", 0.6667, 0.8333, 0.2179], ["Ga", 0.5, 0.0, 0.2179], ["Ga", 0.6667, 0.3333, 0.2179], ["Ga", 0.8333, 0.6667, 0.2179], ["Ga", 0.8333, 0.1667, 0.2179], ["N", 0.1667, 0.6667, 0.2313], ["N", 0.3333, 1.0, 0.2313], ["N", 0.1667, 0.1667, 0.2313], ["N", 0.3333, 0.5, 0.2313], ["N", 0.5, 0.8333, 0.2313], ["N", 0.5, 0.3333, 0.2313], ["N", 0.6667, 0.6667, 0.2313], ["N", 0.8333, 1.0, 0.2313], ["N", 0.6667, 0.1667, 0.2313], ["N", 0.8333, 0.5, 0.2313], ["N", 0.0, 0.8333, 0.2313], ["N", 1.0, 0.3333, 0.2313], ["H", 0.3333, 1.0, 0.2527], ["H", 0.1667, 0.1667, 0.2527], ["H", 0.3333, 0.5, 0.2527], ["H", 0.5, 0.8333, 0.2527], ["H", 0.6667, 0.6667, 0.2527], ["H", 0.6667, 0.1667, 0.2527], ["H", 0.8333, 0.5, 0.2527], ["H", 0.0, 0.8333, 0.2527], ["H", 1.0, 0.3333, 0.2527], ["O", 0.7947, 0.6675, 0.7262], ["O", 0.1938, 0.0472, 0.8706], ["N", 0.2248, 0.6066, 0.7259], ["Al", 0.3481, 0.6693, 0.832], ["Al", 0.0716, 0.474, 0.7069], ["O", 0.6086, 0.3945, 0.911], ["Al", 0.6208, 0.6311, 0.7349], ["N", 0.1359, 0.6773, 0.7833], ["O", 0.6783, 0.2468, 0.7165], ["Al", 0.8402, 0.9572, 0.7677], ["Mg", 0.9595, 0.8317, 0.7416], ["O", 0.9877, 0.493, 0.6263], ["O", 0.8864, 0.1852, 0.8233], ["N", 0.1465, 0.8304, 0.7304], ["O", 0.0712, 0.2164, 0.9118], ["O", 0.6806, 0.0086, 0.6818], ["O", 0.2379, 0.9813, 0.9206], ["Al", 0.3982, 0.119, 0.7949], ["Al", 0.0612, 0.676, 0.8193], ["Al", 0.0273, 0.2152, 0.9468], ["Al", 0.3201, 0.1329, 0.6904], ["Al", 0.3356, 0.9619, 0.7381], ["O", 0.6048, 0.6811, 0.7694], ["O", 0.6984, 0.1902, 0.912], ["O", 0.2494, 0.3292, 0.7358], ["O", 0.6623, 0.6847, 0.8923], ["Al", 0.0013, 0.3421, 0.6398], ["O", 0.0495, 0.3418, 0.8643], ["Al", 0.8427, 0.7732, 0.8191], ["Al", 0.804, 0.7589, 0.9164], ["Al", 0.307, 0.8433, 0.7979], ["Al", 0.826, 0.9665, 0.9506], ["O", 0.6667, 0.3049, 0.9605], ["Al", 0.7304, 0.8847, 0.701], ["N", 0.7273, 0.2667, 0.8609], ["Al", 0.0378, 0.2086, 0.8408], ["Al", 0.0062, 0.6963, 0.8774], ["Mg", 0.114, 0.9916, 0.8314], ["Mg", 0.0097, 0.0243, 0.8907], ["Al", 0.509, 0.1675, 0.6407], ["Al", 0.1272, 0.5125, 0.7973], ["O", 0.1966, 0.7705, 0.886], ["Mg", 0.1586, 0.986, 0.6403], ["Al", 0.6092, 0.0748, 0.7825], ["Al", 0.892, 0.2029, 0.7871], ["Al", 0.1641, 0.8117, 0.6918], ["O", 0.8393, 0.9361, 0.9154], ["Al", 0.0633, 0.8487, 0.9375], ["O", 0.2997, 0.7811, 0.6779], ["O", 0.011, 0.0544, 0.9622], ["O", 0.8353, 0.9263, 0.7321], ["O", 0.1877, 0.8694, 0.9646], ["Al", 0.3097, 0.506, 0.9436], ["O", 0.9771, 0.8068, 0.9018], ["O", 0.7132, 0.4816, 0.6794], ["Al", 0.2999, 0.2259, 0.8578], ["Al", 0.6325, 0.0884, 0.8802], ["O", 0.9889, 0.9705, 0.6264], ["O", 0.2343, 0.7388, 0.8318], ["O", 0.6538, 0.8495, 0.9627], ["Al", 0.6846, 0.0146, 0.643], ["Al", 0.3339, 0.8218, 0.6409], ["O", 0.5661, 0.7424, 0.7139], ["O", 0.5645, 0.1587, 0.8099], ["O", 0.4977, 0.4666, 0.6301], ["O", 0.1905, 0.9716, 0.6792], ["N", 0.8392, 0.1497, 0.9588], ["O", 0.3449, 0.1281, 0.7281], ["N", 0.4174, 0.6696, 0.8654], ["Al", 0.4938, 0.8355, 0.9486], ["Al", 0.6723, 0.4865, 0.6418], ["O", 0.164, 0.3677, 0.9629], ["O", 0.7023, 0.8748, 0.6274], ["O", 0.461, 0.294, 0.8401], ["O", 0.0449, 0.3672, 0.7762], ["O", 0.6745, 0.9645, 0.8651], ["Al", 0.6809, 0.1616, 0.9479], ["O", 0.0005, 0.6773, 0.6777], ["O", 0.3874, 0.1933, 0.9618], ["O", 0.359, 0.5588, 0.6839], ["Al", 0.5974, 0.7878, 0.7957], ["N", 0.4596, 0.0581, 0.8709], ["O", 0.3665, 0.666, 0.963], ["N", 0.9374, 0.5116, 0.7256], ["N", 0.165, 0.8128, 0.6283], ["O", 0.9762, 0.2969, 0.7224], ["Al", 0.8325, 0.8323, 0.6412], ["O", 0.3161, 0.3553, 0.8812], ["Al", 0.2605, 0.5279, 0.6521], ["N", 0.6532, 0.3262, 0.6278], ["O", 0.4539, 0.822, 0.914], ["Al", 0.2872, 0.9652, 0.885], ["Al", 0.112, 0.6583, 0.7448], ["Al", 0.8579, 0.5899, 0.7023], ["Al", 0.1713, 0.3697, 0.8915], ["Al", 0.9171, 0.3966, 0.8562], ["N", 0.8788, 0.7614, 0.9529], ["O", 0.996, 0.4903, 0.824], ["N", 0.4954, 0.1671, 0.6791], ["N", 0.4231, 0.9923, 0.7715], ["O", 0.7669, 0.2255, 0.7674], ["N", 0.691, 0.7864, 0.8297], ["N", 0.9111, 0.5116, 0.8844], ["O", 0.4541, 0.9307, 0.7172], ["Al", 0.7776, 0.9918, 0.8338], ["Al", 0.3198, 0.7024, 0.8926], ["O", 0.9028, 0.8539, 0.7851], ["N", 0.1872, 0.2096, 0.8282], ["N", 0.5082, 0.999, 0.6312], ["Mg", 0.3428, 0.369, 0.8091], ["N", 0.342, 0.6725, 0.6287], ["Al", 0.5411, 0.3715, 0.9464], ["Al", 0.3265, 0.3178, 0.6416], ["Mg", 0.5018, 0.4881, 0.8969], ["N", 0.3108, 0.2812, 0.6783], ["N", 0.8279, 0.6601, 0.6298], ["O", 0.4444, 0.7908, 0.8045], ["N", 0.9747, 0.7541, 0.8386], ["O", 0.9836, 0.1298, 0.7682], ["Al", 0.3577, 0.4197, 0.7026], ["Al", 0.6072, 0.7711, 0.8667], ["Al", 0.3833, 0.2878, 0.7453], ["O", 0.2758, 0.5127, 0.8114], ["O", 0.0829, 0.4404, 0.6711], ["Al", 0.7377, 0.3636, 0.895], ["O", 0.4297, 0.4527, 0.9367], ["O", 0.9404, 0.0236, 0.8511], ["O", 0.2553, 0.9733, 0.8102], ["N", 0.5026, 0.0028, 0.9598], ["Al", 0.5546, 0.2047, 0.8453], ["O", 0.2365, 0.528, 0.9116], ["Al", 0.3851, 0.7198, 0.7054], ["Al", 0.9972, 0.6557, 0.6399], ["Al", 0.0833, 0.2826, 0.7479], ["O", 0.6281, 0.5063, 0.9724], ["Al", 0.5768, 0.0775, 0.6979], ["O", 0.3369, 0.1641, 0.6271], ["Al", 0.3464, 0.0214, 0.9503], ["Al", 0.8357, 0.3253, 0.7357], ["N", 0.5165, 0.4335, 0.7234], ["N", 0.7171, 0.9854, 0.7904], ["Al", 0.5906, 0.3369, 0.6998], ["N", 0.1801, 0.354, 0.6301], ["O", 0.8162, 0.8443, 0.6763], ["O", 0.8442, 0.1768, 0.6304], ["O", 0.3929, 0.2656, 0.7808]]}, "structure_after_r2scan": {"lattice_angstrom": [[9.567, 5.524, 0.0], [-9.567, 5.524, 0.0], [0.0, 0.0, 47.686]], "sites_fractional": [["Ga", 0.9966, 0.4993, 0.5861], ["Ga", 0.1624, 0.8242, 0.5883], ["Ga", 0.9944, 0.9939, 0.5876], ["Ga", 0.1681, 0.3358, 0.5895], ["Ga", 0.3308, 0.6602, 0.59], ["Ga", 0.3323, 0.1637, 0.5859], ["Ga", 0.4964, 0.4944, 0.5894], ["Ga", 0.6617, 0.8332, 0.5878], ["Ga", 0.4979, 0.9953, 0.5894], ["Ga", 0.6646, 0.3293, 0.5892], ["Ga", 0.829, 0.6625, 0.5886], ["Ga", 0.8308, 0.1644, 0.5881], ["N", 0.1653, 0.6612, 0.5737], ["N", 0.3311, 0.9954, 0.5751], ["N", 0.1628, 0.1642, 0.5757], ["N", 0.3341, 0.4969, 0.5748], ["N", 0.4965, 0.8304, 0.5748], ["N", 0.4974, 0.3311, 0.574], ["N", 0.6617, 0.6646, 0.5761], ["N", 0.8312, 0.9993, 0.5746], ["N", 0.6647, 0.1621, 0.5751], ["N", 0.8288, 0.4972, 0.5742], ["N", 0.9965, 0.8283, 0.5743], ["N", 0.998, 0.3303, 0.5756], ["Ga", 0.1673, 0.6664, 0.5337], ["Ga", 0.3334, 0.9989, 0.534], ["Ga", 0.1661, 0.1668, 0.5342], ["Ga", 0.334, 0.5002, 0.5343], ["Ga", 0.4992, 0.833, 0.5342], ["Ga", 0.5003, 0.3339, 0.5337], ["Ga", 0.6658, 0.6661, 0.5345], ["Ga", 0.8332, 0.0002, 0.5338], ["Ga", 0.6661, 0.1661, 0.5343], ["Ga", 0.8324, 0.4998, 0.5338], ["Ga", 0.9998, 0.8323, 0.5339], ["Ga", 0.0001, 0.3329, 0.5341], ["N", 0.0, 0.5, 0.5205], ["N", 0.1667, 0.8333, 0.5205], ["N", 0.0, 0.0, 0.5205], ["N", 0.1667, 0.3333, 0.5205], ["N", 0.3333, 0.6667, 0.5205], ["N", 0.3333, 0.1667, 0.5205], ["N", 0.5, 0.5, 0.5205], ["N", 0.6667, 0.8333, 0.5205], ["N", 0.5, 0.0, 0.5205], ["N", 0.6667, 0.3333, 0.5205], ["N", 0.8333, 0.6667, 0.5205], ["N", 0.8333, 0.1667, 0.5205], ["Ga", 0.0, 0.5, 0.4795], ["Ga", 0.1667, 0.8333, 0.4795], ["Ga", 0.0, 0.0, 0.4795], ["Ga", 0.1667, 0.3333, 0.4795], ["Ga", 0.3333, 0.6667, 0.4795], ["Ga", 0.3333, 0.1667, 0.4795], ["Ga", 0.5, 0.5, 0.4795], ["Ga", 0.6667, 0.8333, 0.4795], ["Ga", 0.5, 0.0, 0.4795], ["Ga", 0.6667, 0.3333, 0.4795], ["Ga", 0.8333, 0.6667, 0.4795], ["Ga", 0.8333, 0.1667, 0.4795], ["N", 0.1667, 0.6667, 0.466], ["N", 0.3333, 1.0, 0.466], ["N", 0.1667, 0.1667, 0.466], ["N", 0.3333, 0.5, 0.466], ["N", 0.5, 0.8333, 0.466], ["N", 0.5, 0.3333, 0.466], ["N", 0.6667, 0.6667, 0.466], ["N", 0.8333, 1.0, 0.466], ["N", 0.6667, 0.1667, 0.466], ["N", 0.8333, 0.5, 0.466], ["N", 0.0, 0.8333, 0.466], ["N", 1.0, 0.3333, 0.466], ["Ga", 0.1667, 0.6667, 0.425], ["Ga", 0.3333, 1.0, 0.425], ["Ga", 0.1667, 0.1667, 0.425], ["Ga", 0.3333, 0.5, 0.425], ["Ga", 0.5, 0.8333, 0.425], ["Ga", 0.5, 0.3333, 0.425], ["Ga", 0.6667, 0.6667, 0.425], ["Ga", 0.8333, 1.0, 0.425], ["Ga", 0.6667, 0.1667, 0.425], ["Ga", 0.8333, 0.5, 0.425], ["Ga", 0.0, 0.8333, 0.425], ["Ga", 1.0, 0.3333, 0.425], ["N", 0.0, 0.5, 0.4116], ["N", 0.1667, 0.8333, 0.4116], ["N", 0.0, 0.0, 0.4116], ["N", 0.1667, 0.3333, 0.4116], ["N", 0.3333, 0.6667, 0.4116], ["N", 0.3333, 0.1667, 0.4116], ["N", 0.5, 0.5, 0.4116], ["N", 0.6667, 0.8333, 0.4116], ["N", 0.5, 0.0, 0.4116], ["N", 0.6667, 0.3333, 0.4116], ["N", 0.8333, 0.6667, 0.4116], ["N", 0.8333, 0.1667, 0.4116], ["Ga", 0.0, 0.5, 0.3705], ["Ga", 0.1667, 0.8333, 0.3705], ["Ga", 0.0, 0.0, 0.3705], ["Ga", 0.1667, 0.3333, 0.3705], ["Ga", 0.3333, 0.6667, 0.3705], ["Ga", 0.3333, 0.1667, 0.3705], ["Ga", 0.5, 0.5, 0.3705], ["Ga", 0.6667, 0.8333, 0.3705], ["Ga", 0.5, 0.0, 0.3705], ["Ga", 0.6667, 0.3333, 0.3705], ["Ga", 0.8333, 0.6667, 0.3705], ["Ga", 0.8333, 0.1667, 0.3705], ["N", 0.1667, 0.6667, 0.3571], ["N", 0.3333, 1.0, 0.3571], ["N", 0.1667, 0.1667, 0.3571], ["N", 0.3333, 0.5, 0.3571], ["N", 0.5, 0.8333, 0.3571], ["N", 0.5, 0.3333, 0.3571], ["N", 0.6667, 0.6667, 0.3571], ["N", 0.8333, 1.0, 0.3571], ["N", 0.6667, 0.1667, 0.3571], ["N", 0.8333, 0.5, 0.3571], ["N", 0.0, 0.8333, 0.3571], ["N", 1.0, 0.3333, 0.3571], ["H", 0.3333, 1.0, 0.3357], ["H", 0.1667, 0.1667, 0.3357], ["H", 0.3333, 0.5, 0.3357], ["H", 0.5, 0.8333, 0.3357], ["H", 0.6667, 0.6667, 0.3357], ["H", 0.6667, 0.1667, 0.3357], ["H", 0.8333, 0.5, 0.3357], ["H", 0.0, 0.8333, 0.3357], ["H", 1.0, 0.3333, 0.3357], ["Ga", 0.9981, 0.5013, 0.0065], ["Ga", 0.1636, 0.8364, 0.0023], ["Ga", 0.0038, 0.0035, 0.0003], ["Ga", 0.1717, 0.3392, 0.0016], ["Ga", 0.3378, 0.6667, 0.0016], ["Ga", 0.3408, 0.1741, 0.0005], ["Ga", 0.5161, 0.5042, 0.0017], ["Ga", 0.6637, 0.8357, 0.0024], ["Ga", 0.5019, 0.0056, 0.0], ["Ga", 0.6669, 0.3392, 0.9983], ["Ga", 0.8163, 0.6667, 0.9883], ["Ga", 0.8337, 0.1659, 0.9989], ["N", 0.1693, 0.6675, 0.0131], ["N", 0.3347, 0.0037, 0.014], ["N", 0.1715, 0.172, 0.013], ["N", 0.342, 0.5016, 0.0134], ["N", 0.4977, 0.8369, 0.0144], ["N", 0.5025, 0.3324, 0.0156], ["N", 0.6734, 0.6771, 0.0139], ["N", 0.835, 0.0022, 0.0138], ["N", 0.6708, 0.171, 0.0133], ["N", 0.8343, 0.5083, 0.0109], ["N", 0.9963, 0.8343, 0.0125], ["N", 0.0011, 0.3345, 0.0138], ["Ga", 0.1683, 0.6684, 0.0552], ["Ga", 0.3344, 0.0013, 0.0545], ["Ga", 0.1676, 0.1663, 0.0543], ["Ga", 0.3355, 0.5, 0.0546], ["Ga", 0.5005, 0.8348, 0.0549], ["Ga", 0.5002, 0.3325, 0.0552], ["Ga", 0.6697, 0.6687, 0.0541], ["Ga", 0.8338, 0.0003, 0.0545], ["Ga", 0.6673, 0.1675, 0.0538], ["Ga", 0.8303, 0.5022, 0.0534], ["Ga", 0.997, 0.8324, 0.0531], ["Ga", 0.9991, 0.3314, 0.0552], ["N", 0.0, 0.5, 0.0679], ["N", 0.1667, 0.8333, 0.0679], ["N", 0.0, 0.0, 0.0679], ["N", 0.1667, 0.3333, 0.0679], ["N", 0.3333, 0.6667, 0.0679], ["N", 0.3333, 0.1667, 0.0679], ["N", 0.5, 0.5, 0.0679], ["N", 0.6667, 0.8333, 0.0679], ["N", 0.5, 0.0, 0.0679], ["N", 0.6667, 0.3333, 0.0679], ["N", 0.8333, 0.6667, 0.0679], ["N", 0.8333, 0.1667, 0.0679], ["Ga", 0.0, 0.5, 0.1089], ["Ga", 0.1667, 0.8333, 0.1089], ["Ga", 0.0, 0.0, 0.1089], ["Ga", 0.1667, 0.3333, 0.1089], ["Ga", 0.3333, 0.6667, 0.1089], ["Ga", 0.3333, 0.1667, 0.1089], ["Ga", 0.5, 0.5, 0.1089], ["Ga", 0.6667, 0.8333, 0.1089], ["Ga", 0.5, 0.0, 0.1089], ["Ga", 0.6667, 0.3333, 0.1089], ["Ga", 0.8333, 0.6667, 0.1089], ["Ga", 0.8333, 0.1667, 0.1089], ["N", 0.1667, 0.6667, 0.1224], ["N", 0.3333, 1.0, 0.1224], ["N", 0.1667, 0.1667, 0.1224], ["N", 0.3333, 0.5, 0.1224], ["N", 0.5, 0.8333, 0.1224], ["N", 0.5, 0.3333, 0.1224], ["N", 0.6667, 0.6667, 0.1224], ["N", 0.8333, 1.0, 0.1224], ["N", 0.6667, 0.1667, 0.1224], ["N", 0.8333, 0.5, 0.1224], ["N", 0.0, 0.8333, 0.1224], ["N", 1.0, 0.3333, 0.1224], ["Ga", 0.1667, 0.6667, 0.1634], ["Ga", 0.3333, 1.0, 0.1634], ["Ga", 0.1667, 0.1667, 0.1634], ["Ga", 0.3333, 0.5, 0.1634], ["Ga", 0.5, 0.8333, 0.1634], ["Ga", 0.5, 0.3333, 0.1634], ["Ga", 0.6667, 0.6667, 0.1634], ["Ga", 0.8333, 1.0, 0.1634], ["Ga", 0.6667, 0.1667, 0.1634], ["Ga", 0.8333, 0.5, 0.1634], ["Ga", 0.0, 0.8333, 0.1634], ["Ga", 1.0, 0.3333, 0.1634], ["N", 0.0, 0.5, 0.1768], ["N", 0.1667, 0.8333, 0.1768], ["N", 0.0, 0.0, 0.1768], ["N", 0.1667, 0.3333, 0.1768], ["N", 0.3333, 0.6667, 0.1768], ["N", 0.3333, 0.1667, 0.1768], ["N", 0.5, 0.5, 0.1768], ["N", 0.6667, 0.8333, 0.1768], ["N", 0.5, 0.0, 0.1768], ["N", 0.6667, 0.3333, 0.1768], ["N", 0.8333, 0.6667, 0.1768], ["N", 0.8333, 0.1667, 0.1768], ["Ga", 0.0, 0.5, 0.2179], ["Ga", 0.1667, 0.8333, 0.2179], ["Ga", 0.0, 0.0, 0.2179], ["Ga", 0.1667, 0.3333, 0.2179], ["Ga", 0.3333, 0.6667, 0.2179], ["Ga", 0.3333, 0.1667, 0.2179], ["Ga", 0.5, 0.5, 0.2179], ["Ga", 0.6667, 0.8333, 0.2179], ["Ga", 0.5, 0.0, 0.2179], ["Ga", 0.6667, 0.3333, 0.2179], ["Ga", 0.8333, 0.6667, 0.2179], ["Ga", 0.8333, 0.1667, 0.2179], ["N", 0.1667, 0.6667, 0.2313], ["N", 0.3333, 1.0, 0.2313], ["N", 0.1667, 0.1667, 0.2313], ["N", 0.3333, 0.5, 0.2313], ["N", 0.5, 0.8333, 0.2313], ["N", 0.5, 0.3333, 0.2313], ["N", 0.6667, 0.6667, 0.2313], ["N", 0.8333, 1.0, 0.2313], ["N", 0.6667, 0.1667, 0.2313], ["N", 0.8333, 0.5, 0.2313], ["N", 0.0, 0.8333, 0.2313], ["N", 1.0, 0.3333, 0.2313], ["H", 0.3333, 1.0, 0.2527], ["H", 0.1667, 0.1667, 0.2527], ["H", 0.3333, 0.5, 0.2527], ["H", 0.5, 0.8333, 0.2527], ["H", 0.6667, 0.6667, 0.2527], ["H", 0.6667, 0.1667, 0.2527], ["H", 0.8333, 0.5, 0.2527], ["H", 0.0, 0.8333, 0.2527], ["H", 1.0, 0.3333, 0.2527], ["O", 0.7804, 0.6574, 0.7257], ["O", 0.1845, 0.0397, 0.8708], ["N", 0.2101, 0.596, 0.7254], ["Al", 0.3344, 0.6566, 0.8319], ["Al", 0.0566, 0.4635, 0.7067], ["O", 0.6022, 0.3885, 0.9106], ["Al", 0.6064, 0.6209, 0.7347], ["N", 0.1233, 0.6662, 0.7829], ["O", 0.6645, 0.2387, 0.7164], ["Al", 0.8251, 0.9455, 0.7674], ["Mg", 0.946, 0.8211, 0.7414], ["O", 0.98, 0.4886, 0.6258], ["O", 0.8762, 0.1735, 0.8228], ["N", 0.1329, 0.8204, 0.7302], ["O", 0.0632, 0.2115, 0.9116], ["O", 0.6684, 0.0019, 0.6815], ["O", 0.2312, 0.975, 0.9204], ["Al", 0.3839, 0.1054, 0.7946], ["Al", 0.0468, 0.6634, 0.8187], ["Al", 0.0228, 0.2134, 0.9465], ["Al", 0.3068, 0.1235, 0.6904], ["Al", 0.322, 0.9516, 0.7382], ["O", 0.5904, 0.6712, 0.7691], ["O", 0.6907, 0.1834, 0.9115], ["O", 0.2331, 0.3158, 0.7354], ["O", 0.6549, 0.6791, 0.8924], ["Al", 0.9925, 0.3369, 0.6396], ["O", 0.0406, 0.3329, 0.8638], ["Al", 0.8318, 0.7644, 0.8191], ["Al", 0.7986, 0.753, 0.9161], ["Al", 0.2937, 0.8306, 0.7979], ["Al", 0.8201, 0.968, 0.9499], ["O", 0.6609, 0.301, 0.9603], ["Al", 0.7157, 0.8758, 0.7009], ["N", 0.7184, 0.2602, 0.8602], ["Al", 0.0271, 0.1979, 0.8404], ["Al", 0.9989, 0.6877, 0.8768], ["Mg", 0.1032, 0.9814, 0.8317], ["Mg", 0.0017, 0.0179, 0.8902], ["Al", 0.4995, 0.1624, 0.6407], ["Al", 0.1139, 0.5006, 0.7968], ["O", 0.1896, 0.7646, 0.8862], ["Mg", 0.1492, 0.9802, 0.6402], ["Al", 0.595, 0.0632, 0.7827], ["Al", 0.8774, 0.1909, 0.7867], ["Al", 0.1517, 0.8016, 0.6918], ["O", 0.8339, 0.9299, 0.9155], ["Al", 0.0595, 0.8402, 0.9366], ["O", 0.2865, 0.7704, 0.6774], ["O", 0.0034, 0.0519, 0.9622], ["O", 0.8195, 0.9155, 0.7317], ["O", 0.1836, 0.8639, 0.9643], ["Al", 0.3043, 0.5024, 0.943], ["O", 0.9704, 0.7991, 0.9013], ["O", 0.6998, 0.473, 0.6793], ["Al", 0.2908, 0.2181, 0.8577], ["Al", 0.6234, 0.0825, 0.8794], ["O", 0.9789, 0.9628, 0.6261], ["O", 0.219, 0.7241, 0.8318], ["O", 0.6503, 0.8477, 0.9626], ["Al", 0.6754, 0.0096, 0.6431], ["Al", 0.3246, 0.8158, 0.6409], ["O", 0.5518, 0.733, 0.7135], ["O", 0.5511, 0.1497, 0.8097], ["O", 0.4883, 0.4601, 0.6298], ["O", 0.1797, 0.9618, 0.6788], ["N", 0.8344, 0.149, 0.9584], ["O", 0.3313, 0.1182, 0.728], ["N", 0.4067, 0.6591, 0.8651], ["Al", 0.489, 0.8312, 0.9481], ["Al", 0.6623, 0.4804, 0.6419], ["O", 0.1598, 0.3653, 0.9628], ["O", 0.6938, 0.8711, 0.6269], ["O", 0.4537, 0.2917, 0.8406], ["O", 0.0295, 0.3563, 0.7753], ["O", 0.6636, 0.956, 0.8648], ["Al", 0.6752, 0.159, 0.9472], ["O", 0.9876, 0.6686, 0.6774], ["O", 0.3826, 0.1888, 0.9616], ["O", 0.3467, 0.5488, 0.6836], ["Al", 0.5836, 0.7764, 0.7957], ["N", 0.4514, 0.0542, 0.8709], ["O", 0.3624, 0.6622, 0.9628], ["N", 0.9232, 0.5015, 0.7254], ["N", 0.1556, 0.8066, 0.6279], ["O", 0.9602, 0.2856, 0.7217], ["Al", 0.8218, 0.826, 0.6411], ["O", 0.3065, 0.3465, 0.8814], ["Al", 0.2498, 0.5237, 0.6521], ["N", 0.6445, 0.3209, 0.6276], ["O", 0.4463, 0.8143, 0.9138], ["Al", 0.2796, 0.9589, 0.8846], ["Al", 0.0986, 0.6482, 0.7446], ["Al", 0.8456, 0.5806, 0.7023], ["Al", 0.1628, 0.3638, 0.8909], ["Al", 0.9083, 0.3881, 0.8558], ["N", 0.8773, 0.7523, 0.9523], ["O", 0.9821, 0.478, 0.8232], ["N", 0.483, 0.1603, 0.6789], ["N", 0.4094, 0.9795, 0.7715], ["O", 0.752, 0.2138, 0.7672], ["N", 0.6791, 0.7761, 0.8296], ["N", 0.9053, 0.5036, 0.8842], ["O", 0.4396, 0.9223, 0.7166], ["Al", 0.766, 0.9819, 0.8334], ["Al", 0.3123, 0.6962, 0.8921], ["O", 0.888, 0.8425, 0.7849], ["N", 0.1773, 0.1991, 0.8281], ["N", 0.4993, 0.9941, 0.6308], ["Mg", 0.3324, 0.3589, 0.8092], ["N", 0.3337, 0.6675, 0.6284], ["Al", 0.5362, 0.3686, 0.9457], ["Al", 0.3163, 0.3122, 0.6417], ["Mg", 0.4945, 0.4806, 0.896], ["N", 0.2958, 0.2705, 0.678], ["N", 0.8184, 0.6542, 0.6295], ["O", 0.4307, 0.7788, 0.8045], ["N", 0.9626, 0.7435, 0.8385], ["O", 0.9677, 0.118, 0.7674], ["Al", 0.3414, 0.408, 0.7026], ["Al", 0.5963, 0.7625, 0.8664], ["Al", 0.3681, 0.2769, 0.7453], ["O", 0.2618, 0.5003, 0.8111], ["O", 0.0708, 0.4341, 0.6707], ["Al", 0.7312, 0.3574, 0.8943], ["O", 0.4241, 0.4487, 0.9364], ["O", 0.9288, 0.0126, 0.8509], ["O", 0.2427, 0.9612, 0.8105], ["N", 0.4979, 0.9988, 0.9594], ["Al", 0.5448, 0.1993, 0.8451], ["O", 0.2275, 0.5216, 0.9114], ["Al", 0.3705, 0.7082, 0.7053], ["Al", 0.9873, 0.6495, 0.6398], ["Al", 0.0669, 0.2707, 0.7472], ["O", 0.6227, 0.5027, 0.9719], ["Al", 0.5635, 0.07, 0.698], ["O", 0.3276, 0.1592, 0.6267], ["Al", 0.341, 0.0169, 0.9497], ["Al", 0.8215, 0.3154, 0.7358], ["N", 0.5007, 0.423, 0.7231], ["N", 0.7033, 0.9744, 0.7902], ["Al", 0.5776, 0.3292, 0.7], ["N", 0.1716, 0.3504, 0.6298], ["O", 0.8014, 0.8364, 0.676], ["O", 0.8357, 0.1721, 0.63], ["O", 0.3789, 0.2526, 0.7807]]}, "definitions": "The barrier for holes is the channel's valence edge less the insulator's, and that for electrons is the insulator's conduction edge less the channel's. By our own rule, the glass's valence edge passes over one filled level for every 20 anions, which in oxides usually puts it 0.2 to 0.7 eV under the highest, and with nitrogen can put it further. Its conduction edge passes over up to as many empty levels that are spread over fewer than ten atoms.", "run_times": ["r²SCAN and HSE06 on the channel's crystal (4 atoms): 11 s on 16 vCPUs (Intel Xeon).", "melt, quench and vibrations of the glass with PET-MAD, 6 runs (131 atoms): 2,316 to 3,597 s each on 4 vCPUs (AMD EPYC).", "r²SCAN relaxation of the glass in the DFT code, 6 runs (131 atoms): 83 to 249 s each on 16 vCPUs (AMD EPYC, Intel Xeon).", "levels of the glass in the DFT code, once with HSE06 and twice with dielectric-dependent PBE0, 6 runs (131 atoms): 194 to 344 s each on 16 vCPUs (AMD EPYC, Intel Xeon).", "melt and quench of the insulator on the channel with PET-MAD, 10 runs (314 atoms): 769 to 3,253 s each on 16 vCPUs (AMD EPYC, Intel Xeon).", "r²SCAN relaxation of the stack in the DFT code, 10 runs (404 atoms): 302 to 786 s each on 16 vCPUs (AMD EPYC, Intel Xeon)."]}